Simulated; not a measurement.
{"material": "amorphous Nb₀.₇Zr₀.₃O₂.₀₁N₀.₂₂ on GaN", "family": "amorphous insulators on GaN and silicon carbide", "design": {"channel": "GaN", "host": "Nb", "guest": "Zr", "share": 0.3, "nitrogen": 0.1}, "what": "one cell of amorphous Nb₀.₇Zr₀.₃O₂.₀₁N₀.₂₂", "formula": "Nb21Zr9N7O60", "method": "Quenched from the melt with the learned potential PET-MAD, which also gave the vibrations, and relaxed with its cell in r²SCAN (our DFT code). The gap with vibrations is from one snapshot, so its difference from the gap at rest is noisy. A gap is at Γ. It passes over one filled level for every 20 anions, and up to as many empty ones that are spread over fewer than ten atoms. The optical permittivity is from r²SCAN in VASP.", "check_against_measurements": {"summary": "Barriers for holes were compared with 18 photoemission values from three groups, mostly of simple oxides on GaN. A change of insulator within one group's values was 0.63 eV off, against 1.03 eV for predicting no change, but among the metal oxides alone it was hardly better than predicting no change. Barriers for electrons failed the same check (1.6 eV off, no better than no change), and oxynitrides, the interface's own dipole and the other properties are unchecked.", "properties": {"barrier for holes": {"bar": "missed, with an error in a change of 0.63 eV, where 0.5 was allowed and predicting no change gives 1.03", "least_change_taken_as_resolved": "0.65 eV"}}, "failed": {"barrier for electrons": "an error in a change of 1.63 eV, against a bar of 0.50 and 1.60 for predicting no change"}}, "known_limit": "Against 12 measured cases on GaN and SiC, ten of this method's conduction edges were within about 0.8 eV, as often high as low. MgO's was about 3 eV too low, and that of an oxide of Al and Ti 1.5 eV too high. So a change in the barrier for electrons between insulators was no better than predicting none.", "caveats": ["By our own rule, a cell is partly crystallised if its cations' strongest Bragg peak is over half a perfect crystal's. Glassy ones have 0.15 to 0.4 of it, and some lie between.", "The hybrid's gaps of these glasses can miss those of real films by about 2 eV either way. Silica's is 9.9 eV against a measured 8.9 (Afanas'ev and Stesmans, 2000), and MgO's barriers on GaN are 2.3 eV for holes and 0.1 for electrons, against a measured 1.2 and 2.8 (Supardan and colleagues, 2019)."], "quench_ps": 13.8, "partly_crystallised": false, "gap_ev": {"r2scan": 2.83, "hse06": 3.719, "dielectric_dependent_pbe0": 4.194, "dielectric_dependent_pbe0_with_vibrations": 4.27}, "cations": {"Nb": {"anions_around": 5.714, "median_bond_angstrom": 1.996}, "Zr": {"anions_around": 6.333, "median_bond_angstrom": 2.127}}, "largest_force_left_ev_angstrom": 0.041, "structure_from_learned_potential": {"lattice_angstrom": [[11.354, 0.0, 0.0], [0.0, 11.354, 0.0], [0.0, 0.0, 11.354]], "sites_fractional": [["O", 0.3961, 0.6606, 0.3825], ["Nb", 0.107, 0.7633, 0.7616], ["Nb", 0.3696, 0.8372, 0.7355], ["Nb", 0.3634, 0.855, 0.3882], ["O", 0.1718, 0.8808, 0.0771], ["O", 0.2925, 0.9552, 0.6604], ["O", 0.5419, 0.8997, 0.717], ["Nb", 0.9999, 0.2104, 0.6775], ["O", 0.6037, 0.048, 0.5725], ["Zr", 0.6018, 0.1141, 0.4085], ["O", 0.5717, 0.4233, 0.7892], ["O", 0.292, 0.4256, 0.4119], ["Nb", 0.1588, 0.974, 0.5241], ["O", 0.8554, 0.2557, 0.3139], ["O", 0.6651, 0.7667, 0.9829], ["O", 0.1266, 0.1345, 0.5642], ["O", 0.3506, 0.0678, 0.0544], ["Zr", 0.0789, 0.6828, 0.3535], ["O", 0.2945, 0.0058, 0.4234], ["O", 0.5268, 0.928, 0.3987], ["O", 0.4179, 0.2741, 0.0403], ["Nb", 0.9039, 0.9069, 0.6699], ["O", 0.0591, 0.5994, 0.7517], ["Zr", 0.5325, 0.1227, 0.0314], ["O", 0.0375, 0.5175, 0.3008], ["Zr", 0.8101, 0.3855, 0.4615], ["Nb", 0.6724, 0.6316, 0.3454], ["N", 0.9091, 0.2313, 0.5394], ["O", 0.2653, 0.7072, 0.6869], ["O", 0.3917, 0.4715, 0.2209], ["O", 0.4135, 0.2721, 0.6749], ["O", 0.9332, 0.8009, 0.7904], ["O", 0.8054, 0.5393, 0.3656], ["N", 0.538, 0.9397, 0.1118], ["Zr", 0.3363, 0.6, 0.5486], ["Nb", 0.9913, 0.1651, 0.4024], ["O", 0.2142, 0.623, 0.2263], ["O", 0.3838, 0.6905, 0.0426], ["N", 0.0745, 0.8574, 0.6306], ["Nb", 0.0904, 0.504, 0.6197], ["O", 0.6301, 0.6878, 0.4875], ["O", 0.573, 0.6944, 0.2068], ["O", 0.7765, 0.9992, 0.7527], ["Nb", 0.4527, 0.3946, 0.3716], ["Nb", 0.8861, 0.8976, 0.3376], ["Zr", 0.3481, 0.8911, 0.0566], ["Nb", 0.6592, 0.8408, 0.1375], ["O", 0.1128, 0.3364, 0.688], ["N", 0.3578, 0.8265, 0.2296], ["Nb", 0.2486, 0.2165, 0.0274], ["O", 0.1962, 0.8137, 0.4254], ["O", 0.2202, 0.8359, 0.8543], ["O", 0.6492, 0.2163, 0.7149], ["O", 0.952, 0.4588, 0.5486], ["O", 0.7874, 0.9567, 0.1574], ["Zr", 0.5996, 0.8602, 0.55], ["Zr", 0.8561, 0.0979, 0.8906], ["O", 0.5575, 0.5405, 0.004], ["N", 0.1572, 0.5979, 0.5], ["O", 0.7828, 0.8617, 0.5676], ["O", 0.6253, 0.2821, 0.9844], ["O", 0.4368, 0.8523, 0.9023], ["O", 0.9841, 0.051, 0.7385], ["Nb", 0.0447, 0.9735, 0.1084], ["O", 0.6793, 0.0649, 0.9265], ["Nb", 0.796, 0.1355, 0.2017], ["O", 0.7631, 0.0388, 0.3692], ["O", 0.4628, 0.2339, 0.3581], ["O", 0.8487, 0.1784, 0.0569], ["O", 0.4791, 0.1008, 0.8529], ["O", 0.267, 0.4763, 0.6603], ["N", 0.0019, 0.9895, 0.4496], ["O", 0.1899, 0.3498, 0.1114], ["O", 0.7195, 0.4453, 0.6022], ["O", 0.127, 0.1142, 0.0972], ["O", 0.7464, 0.7907, 0.2991], ["Nb", 0.5163, 0.3928, 0.9463], ["Nb", 0.376, 0.6424, 0.2099], ["Nb", 0.6064, 0.0623, 0.7606], ["O", 0.4882, 0.6704, 0.7817], ["O", 0.5921, 0.4804, 0.3293], ["O", 0.0007, 0.8412, 0.2253], ["O", 0.9027, 0.2474, 0.8065], ["O", 0.3583, 0.4197, 0.8746], ["N", 0.2153, 0.2206, 0.8701], ["O", 0.6312, 0.1508, 0.2041], ["Nb", 0.2891, 0.3293, 0.7567], ["Nb", 0.589, 0.3564, 0.6399], ["O", 0.1064, 0.2634, 0.3476], ["Nb", 0.5205, 0.695, 0.9337], ["O", 0.9586, 0.0611, 0.2498], ["Zr", 0.1761, 0.4231, 0.2704], ["O", 0.4256, 0.7826, 0.5633], ["O", 0.4788, 0.455, 0.5349], ["O", 0.938, 0.7643, 0.4212], ["O", 0.9586, 0.975, 0.9722], ["O", 0.655, 0.2724, 0.4786]]}, "structure_after_r2scan": {"lattice_angstrom": [[11.221, 0.152, -0.222], [0.152, 11.307, 0.068], [-0.222, 0.068, 11.272]], "sites_fractional": [["O", 0.4037, 0.6667, 0.3825], ["Nb", 0.1062, 0.7676, 0.7703], ["Nb", 0.3789, 0.8343, 0.7394], ["Nb", 0.361, 0.85, 0.3797], ["O", 0.1562, 0.878, 0.082], ["O", 0.2969, 0.9625, 0.6671], ["O", 0.5536, 0.8911, 0.7174], ["Nb", 0.9964, 0.2218, 0.6882], ["O", 0.5915, 0.0469, 0.5688], ["Zr", 0.5822, 0.1082, 0.3992], ["O", 0.5656, 0.4239, 0.7933], ["O", 0.3031, 0.4117, 0.3903], ["Nb", 0.1746, 0.9777, 0.5323], ["O", 0.8383, 0.2643, 0.3186], ["O", 0.6768, 0.759, 0.9917], ["O", 0.1193, 0.1418, 0.5534], ["O", 0.3421, 0.0569, 0.0393], ["Zr", 0.0764, 0.6875, 0.3399], ["O", 0.3012, 0.0103, 0.4311], ["O", 0.5225, 0.9246, 0.392], ["O", 0.4148, 0.2627, 0.0364], ["Nb", 0.9156, 0.9243, 0.6508], ["O", 0.0605, 0.6064, 0.738], ["Zr", 0.5275, 0.109, 0.0224], ["O", 0.0289, 0.5304, 0.2799], ["Zr", 0.7986, 0.3984, 0.449], ["Nb", 0.6706, 0.6341, 0.3538], ["N", 0.8978, 0.2405, 0.5474], ["O", 0.2786, 0.7053, 0.6999], ["O", 0.4412, 0.4766, 0.2233], ["O", 0.4085, 0.2726, 0.6791], ["O", 0.941, 0.8147, 0.7833], ["O", 0.8172, 0.5626, 0.3643], ["N", 0.5374, 0.9321, 0.11], ["Zr", 0.346, 0.6045, 0.5532], ["Nb", 0.9849, 0.1665, 0.421], ["O", 0.2262, 0.605, 0.2242], ["O", 0.3884, 0.6851, 0.0389], ["N", 0.0923, 0.8577, 0.6343], ["Nb", 0.0913, 0.5135, 0.6052], ["O", 0.6343, 0.685, 0.5014], ["O", 0.5796, 0.6903, 0.208], ["O", 0.7827, 0.0057, 0.7406], ["Nb", 0.4668, 0.379, 0.3718], ["Nb", 0.8811, 0.8989, 0.356], ["Zr", 0.3321, 0.8795, 0.0403], ["Nb", 0.6667, 0.8406, 0.1428], ["O", 0.1106, 0.3457, 0.6792], ["N", 0.3491, 0.8246, 0.2209], ["Nb", 0.242, 0.2109, 0.0254], ["O", 0.1921, 0.8291, 0.4207], ["O", 0.2294, 0.8403, 0.8656], ["O", 0.6494, 0.2141, 0.7148], ["O", 0.9542, 0.4676, 0.5276], ["O", 0.7943, 0.956, 0.1666], ["Zr", 0.6027, 0.8579, 0.549], ["Zr", 0.8534, 0.0977, 0.8896], ["O", 0.5675, 0.5305, 0.0097], ["N", 0.169, 0.6014, 0.487], ["O", 0.788, 0.8741, 0.5509], ["O", 0.6234, 0.2683, 0.9769], ["O", 0.4485, 0.8472, 0.9024], ["O", 0.9931, 0.0597, 0.7418], ["Nb", 0.032, 0.976, 0.1163], ["O", 0.6807, 0.0518, 0.9223], ["Nb", 0.7918, 0.1392, 0.2077], ["O", 0.7532, 0.0479, 0.372], ["O", 0.4493, 0.2245, 0.3242], ["O", 0.8523, 0.1698, 0.0629], ["O", 0.4756, 0.0914, 0.8425], ["O", 0.2681, 0.4793, 0.6563], ["N", 0.9829, 0.9897, 0.4828], ["O", 0.1919, 0.3462, 0.1142], ["O", 0.7214, 0.4339, 0.603], ["O", 0.1194, 0.1127, 0.0992], ["O", 0.7377, 0.8007, 0.3162], ["Nb", 0.5147, 0.3871, 0.9499], ["Nb", 0.3839, 0.6363, 0.2068], ["Nb", 0.6061, 0.0579, 0.7534], ["O", 0.506, 0.6668, 0.784], ["O", 0.6259, 0.4659, 0.3606], ["O", 0.9979, 0.8437, 0.2391], ["O", 0.9008, 0.2552, 0.8139], ["O", 0.3525, 0.4219, 0.8789], ["N", 0.2025, 0.224, 0.8665], ["O", 0.626, 0.148, 0.1949], ["Nb", 0.2843, 0.3335, 0.757], ["Nb", 0.5856, 0.3578, 0.6439], ["O", 0.0878, 0.2701, 0.3511], ["Nb", 0.5339, 0.6871, 0.9391], ["O", 0.9573, 0.0633, 0.2707], ["Zr", 0.1604, 0.4146, 0.2708], ["O", 0.4247, 0.7856, 0.5648], ["O", 0.4745, 0.4608, 0.5377], ["O", 0.9448, 0.7589, 0.4305], ["O", 0.951, 0.9687, 0.972], ["O", 0.6051, 0.2742, 0.4766]]}, "run_times": ["r²SCAN and HSE06 on the channel's crystal in our DFT code (4 atoms): 11 s on 16 vCPUs (Intel Xeon).", "melt, quench and vibrations of the glass with PET-MAD, 6 runs (97 atoms): 1,250 to 1,860 s each on 4 vCPUs (AMD EPYC, Intel Xeon).", "r²SCAN relaxation of the glass in our DFT code, 6 runs (97 atoms): 239 to 805 s each on 16 vCPUs (AMD EPYC, Intel Xeon).", "levels of the glass in our DFT code, once with HSE06 and twice with dielectric-dependent PBE0, 6 runs (97 atoms): 203 to 1,897 s each on 16 vCPUs (AMD EPYC, Intel Xeon).", "melt and quench of the insulator on the channel with PET-MAD, 10 runs (283 atoms): 736 to 1,772 s each on 16 vCPUs (AMD EPYC, Intel Xeon).", "r²SCAN relaxation of the stack in our DFT code, 10 runs (373 atoms): 384 to 785 s each on 16 vCPUs (AMD EPYC, Intel Xeon)."]}